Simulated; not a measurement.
{"formula": "Ga2O3", "space_group": "Pbcn", "property": "dielectric response", "method": {"name": "r²SCAN perturbation theory, at 0 K", "program": "dft", "known_error": "In our tests against measurements, in r²SCAN, electronic permittivities of main-group and closed-shell compounds were typically 4% too high (65 crystals), and static ones under 20 were 4% off (85, mostly measured at room temperature)."}, "notes": ["The indices and the reflectance, at normal incidence, hold well below the gap and above the vibrations, and the polarisability is by Clausius and Mossotti's relation. A single permittivity is a mean over directions, and the single index and the reflectance follow from the mean electronic permittivity. The principal indices are listed lowest first, and the birefringence is their spread.", "Tensors have x along a and y in the plane of a and b, and a Born tensor is that of the atom at its site's listed position, with a row for each direction of the field. An element's sites are numbered in the structure's order.", "The listed frequencies are harmonic, at Γ and transverse, with each degenerate set given once. Stability away from Γ wasn't calculated.", "The remaining notes are on the crystal's structure and ground state.", "The gap in r²SCAN is typically 20 to 30% too narrow, by our tests."], "caution": "Some of these results are doubtful; see the notes after them.", "values": {"static_permittivity": 15.8, "electronic_permittivity": 4.21, "ionic_permittivity": 11.6, "refractive_index": 2.05, "principal_refractive_indices": [2.044, 2.054, 2.055], "birefringence": 0.011, "reflectance_below_the_gap": 0.119, "electronic_polarisability_Å3_per_formula_unit": 5.79, "static_permittivity_tensor": [[19.3, 0, 0], [0, 13.2, 0], [0, 0, 15.1]], "electronic_permittivity_tensor": [[4.18, 0, 0], [0, 4.22, 0], [0, 0, 4.22]], "born_charges_e": [{"site": "Ga", "mean": 3.32, "tensor": [[3.32, 0.02, -0.16], [0.07, 3.32, 0.16], [-0.16, 0.06, 3.31]]}, {"site": "O1", "mean": -2.18, "tensor": [[-1.84, 0, -0.09], [0, -2.31, 0], [-0.09, 0, -2.4]]}, {"site": "O2", "mean": -2.23, "tensor": [[-2.4, 0.07, -0.23], [0.04, -2.17, -0.19], [-0.07, -0.3, -2.1]]}], "infrared_active_frequencies_cm-1": [139, 141, 206, 230, 249, 274, 314, 336, 357, 363, 369, 421, 437, 485, 486, 555, 563, 612, 638, 646], "permittivity_that_each_adds": [0.07, 0.22, 0.15, 0.75, 0.06, 2.88, 2.45, 0.9, 0.69, 0.61, 1.35, 0.48, 0.12, 0.26, 0.54, 0.02, 0.05, 0.01, 0.0, 0.06], "other_optical_frequencies_cm-1": [156, 163, 170, 172, 188, 203, 208, 216, 220, 243, 245, 252, 283, 287, 303, 326, 337, 372, 378, 380, 411, 444, 448, 462, 480, 482, 490, 555, 569, 595, 602, 618, 620, 662, 665, 733, 736], "highest_polar_longitudinal_frequency_cm-1": 708}, "measured": ["Measured on Ga2O3 (C2/m): electronic permittivity 3.61.", "Measured on Ga2O3 (C2/m): electronic permittivity 3.72 (square of refractive index).", "Measured on Ga2O3 (β, C2/m): electronic permittivity 3.57.", "Measured on Ga2O3 (β, C2/m): highest zone-centre phonon 766.7 cm⁻¹ (298 K, Ag(10), highest Raman-active mode).", "Measured on Ga2O3 (monoclinic beta, C2/m): highest zone-centre phonon 766.7 cm⁻¹ (single crystal, 300 K, Raman scattering).", "Measured on Ga2O3 (C2/m): refractive index 1.93.", "Measured on Ga2O3 (β, C2/m): refractive index 1.95 (at 589 nm).", "Measured on Ga2O3 (C2/m): static permittivity 10.2 (approximate value).", "Measured on Ga2O3 (β, monoclinic, C2/m): static permittivity 10.", "Measured on Ga2O3 (β, C2/m): static permittivity 9.57."], "structure": {"cell": {"a": 7.351, "b": 4.996, "c": 5.11}, "sites": [["Ga", "8d", 0.1138, 0.2473, 0.0286], ["O", "4c", 0, 0.9525, 0.25], ["O", "8d", 0.1538, 0.3925, 0.3971]], "relaxed_in": "r²SCAN", "starting_structure": "a calculated one from the Materials Cloud three-dimensional crystals database, as copied in the data set Massive Atomic Diversity"}, "ground_state": {"method": "r²SCAN", "program": "dft", "energy_above_hull_meV_per_atom": 77, "magnetic_order": "none"}, "notes_on_the_results": {"notes": ["The k-mesh may be coarse for the vibrations. It wasn't refined further, since a small error in their forces would change the static permittivity by under 4%.", "Of the 11.6 that the ions add to the mean permittivity, 2.88 comes from the vibration at 274 cm⁻¹ (kinetic energy 69% O and 31% Ga), 2.45 from that at 314 cm⁻¹ (84% O and 16% Ga) and 1.35 from that at 369 cm⁻¹ (61% Ga and 39% O). The lowest vibration that adds 0.1 or more is at 141 cm⁻¹ (83% Ga and 17% O), and adds 0.22. The polar vibrations' mean frequency, weighted by what each adds and taken over inverse squares, is 301 cm⁻¹.", "The lowest optical vibration's kinetic energy is 90% Ga and 10% O, and the highest one's 98% O.", "The structure's symmetry forbids piezoelectricity.", "The remaining notes are on the crystal's structure and ground state.", "The crystal lies 77 meV per atom above another structure of this formula, a measured one (COD 2004987) in space group C2/m."]}, "run_times": {"this_property": ["r²SCAN DFPT Γ-point phonons, permittivity and Born charges with their ground state (20 atoms, 75 k-points, 75-point k-mesh for the density and further k-points of its own for the field's response): 37 s on 16 vCPUs (AMD EPYC)."]}}